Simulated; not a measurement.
{"formula": "Rb2Gd2TeS3", "space_group": "P3m1", "property": "magnetic ordering temperature, exchange couplings and magnons", "method": {"name": "r²SCAN+rVV10 fit to collinear orders' energies, with a classical Monte Carlo", "program": "The DFT code and UppASD 6.0.2", "known_error": "Our tests had too few crystals with such spins to give its error."}, "notes": ["These values belong to the calculated collinear order, which may well not be the real one, and another order would have others.", "The couplings are from the energies of collinear orders, with the relaxed crystal held. 19 runs were made, in cells of up to 32 atoms. The k-meshes have 12 to 72 points.", "The model leaves out anisotropy, which can hold a collinear order against a small gain.", "The Curie–Weiss temperature is much rougher than an ordering temperature, and can have the wrong sign where couplings compete.", "A coupling's neighbours are the number of such pairs that an atom of its first site has, on average.", "With the same couplings, quantum spins S would have mean-field and Curie–Weiss temperatures (S + 1)/S times as large as these classical ones.", "The model leaves out the spins' dipolar energy, which matters where they order at a few kelvin.", "An element's sites are numbered as they come in the structure.", "The values leave out spin–orbit coupling.", "The remaining notes are on the crystal's structure and ground state.", "The gap in r²SCAN+rVV10 is typically 20 to 30% too narrow, by our tests.", "With spin–orbit coupling a gap in r²SCAN+rVV10 is usually too narrow, so it needn't be nearer the real one than the gap without.", "r²SCAN+rVV10 can choose the wrong magnetic order, or give one to a crystal that really has none."], "caution": "Some of these results are doubtful; see the notes after them.", "values": {"neel_temperature_K": null, "mean_field_temperature_K": null, "curie_weiss_temperature_K": -9.6, "model_keeps_the_order": false, "magnon_bandwidth_meV": null, "mean_spins_with_what_they_induce_μB": {"Gd1": 7.0, "Gd2": 7.0}, "chief_couplings": [{"pair": "Gd1–Gd1", "distance_Å": 4.18, "neighbours": 6, "spins": "67% opposed", "J_meV": -0.53}, {"pair": "Gd1–Gd1", "distance_Å": 8.36, "neighbours": 6, "spins": "parallel", "J_meV": -0.02}, {"pair": "Gd2–Gd2", "distance_Å": 4.18, "neighbours": 6, "spins": "67% opposed", "J_meV": -0.23}, {"pair": "Gd2–Gd2", "distance_Å": 8.36, "neighbours": 6, "spins": "parallel", "J_meV": -0.04}]}, "structure": {"cell": {"a": 4.179, "c": 15.727}, "sites": [["Rb", "1a", 0, 0, 0], ["Rb", "1b", "1/3", "2/3", 0.4772], ["Gd", "1c", "2/3", "1/3", 0.2385], ["Gd", "1c", "2/3", "1/3", 0.7626], ["Te", "1a", 0, 0, 0.6424], ["S", "1a", 0, 0, 0.3306], ["S", "1b", "1/3", "2/3", 0.1461], ["S", "1b", "1/3", "2/3", 0.8528]], "relaxed_in": "r²SCAN+rVV10", "starting_structure": "a calculated one from the Open Quantum Materials Database"}, "ground_state": {"method": "r²SCAN+rVV10", "program": "dft", "energy_above_hull_meV_per_atom": 27, "magnetic_order": "antiferromagnetic", "kind_of_order_is_decided_in_this_method": false}, "notes_on_the_results": {"notes": ["They are fitted to E = −Σ J e·e over pairs of unit vectors, so a positive J favours parallel spins. There are 8 couplings, out to 8.4 Å, which take in those of longer bonds. Of the couplings, 4 are too small to tell from none, and taken as none. The fit misses the energies by 0.01 meV per spin, where those energies span 1.7 meV per spin. One of the orders lies 0.13 meV per spin below the calculated order.", "All of one atom's couplings add up to: Gd1 +0.95, Gd2 +0.21 meV. In such a sum each counts as positive where it favours this order. In the model, parallel spins lie 1.5 meV per spin above this order, with the structure held.", "Cooled in UppASD, the model ends in a spiral or canted state, 0.33 meV per spin below this order. That gain is 53.3% of the cooled state's energy. In that state the Gd1–Gd1 pairs at 4.18 Å that are parallel in this order have a mean cosine of −0.50, and the Gd1–Gd1 pairs at 4.18 Å that are opposed in this order have a mean cosine of −0.50.", "In a classical Monte Carlo (UppASD) the cooled state orders at 1.6 K, against 6.4 K in mean field. Since that state isn't the collinear order that was calculated, neither of its temperatures is given as a value. In one direction its order has next to no stiffness, since its layers or chains are hardly coupled or since couplings cancel, and a lone layer or chain of such spins never quite orders. So the Monte Carlo's figure is only an estimate: the temperature at which the order spreads across the finite sample that was simulated, or across one of its layers. Whether and where the real crystal orders would depend on its anisotropy and on quantum fluctuations, which are left out.", "The remaining notes are on the crystal's structure and ground state.", "The magnetic order is undecided, since the lowest states are too close to rank with confidence.", "The gap depends on the order: in r²SCAN+rVV10 and on the same k-points, another state, with a net moment of 7.0 μB per formula unit, has a gap that is 0.23 eV narrower."]}, "run_times": {"this_property": ["r²SCAN+rVV10 single point, 17 runs (spin-polarised): from 11 s (16 atoms, 24 k-points) to 56 s (32 atoms, 12 k-points) on 16 vCPUs (Intel Xeon), summing to 8.4 min.", "r²SCAN+rVV10 single point, 2 runs (8 atoms, 72 k-points, spin-polarised): 14 s each on 4 vCPUs (Intel Xeon).", "UppASD, classical Heisenberg Monte Carlo temperature scan with the model's ground state (4 spins and 24 couplings per cell, supercells of some thousands of spins): 77 s on 16 vCPUs (AMD EPYC).", "Together these used 2.6 vCPU-hours."]}}